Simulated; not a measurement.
{"formula": "Ti2AlC", "space_group": "P6_3/mmc", "property": "the optical frequencies, with the atoms that move in each", "method": {"name": "lattice dynamics at Γ, starting from the crystal as relaxed in vdW-DF-cx", "program": "VASP 6.6.1", "run_in": "vdW-DF-cx", "as_run": ["VASP calculated the vibrations at Γ from displacements in vdW-DF-cx, for the relaxed crystal."], "in_general": "The harmonic frequencies at the zone centre of the primitive cell are calculated in the ground state's own method and magnetic order, for a metal or an insulator. They leave out the longitudinal shift, anharmonicity and the rest of the zone, so they can't show that a crystal is stable. Against 15 or more crystals' measurements, r²SCAN's and HSE06's highest frequency was typically 2 or 3% off, more if soft. Our DFT code gives the force constants, or VASP the forces on displaced atoms, from which our own scripts take them. The scripts impose the crystal's symmetry and the acoustic sum rule, and find the modes."}, "notes": ["VASP calculated the vibrations at Γ from displacements in vdW-DF-cx, for the relaxed crystal."], "values": {"lowest_optical_vibration_at_Γ_in_cm⁻¹": 98, "highest_vibration_at_Γ_without_the_longitudinal_shift_in_cm⁻¹": 659}, "structure": {"cell": {"a": 3.045, "c": 13.657}, "sites": [["Ti", "4f", "1/3", "2/3", 0.5836], ["Al", "2c", "1/3", "2/3", 0.25], ["C", "2a", 0, 0, 0]], "relaxed_in": "vdW-DF-cx", "starting_structure": "a calculated one from the Materials Project"}, "notes_on_the_results": {"notes": ["Optical vibrations at Γ in cm⁻¹, each with the element that has the largest share of its kinetic energy: 98 (×2, 89% Ti), 149 (90% Ti), 150 (×2, 95% Al), 178 (×2, 80% Al), 254 (79% Al), 273 (×2, 95% Ti), 273 (×2, 100% Ti), 319 (80% Al), 364 (100% Ti), 399 (79% Ti), 605 (90% C), 612 (90% C), 659 (×2, 89% C), 659 (×2, 89% C).", "Each element's frequency in cm⁻¹, if one of its atoms moved in every primitive cell, all in step, with the other atoms held, as a root mean square over sites and directions: Ti 273, Al 211 and C 608. That leaves out the forces between an atom and its own copies, the nearest 3.0 Å away, so an atom that moved alone could be far faster. The root mean square of all the frequencies at Γ, with the three acoustic ones as zero, is 375 cm⁻¹."]}, "run_times": {"this_calculation": ["VASP, vdW-DF-cx forces in one displaced cell for Γ phonons, 5 runs (8 atoms, 1,024 k-points): 2.7 to 7.0 min each on 16 vCPUs (AMD EPYC), summing to 26 min."]}}